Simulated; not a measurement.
{"formula": "Ag7In2Ga2", "space_group": "C2/m", "property": "electric field gradients and quadrupole couplings", "method": {"name": "r²SCAN", "program": "dft", "known_error": "In our tests on 74 crystals, 83 quadrupole couplings of various elements lay typically 10% from the measured ones, and within 25% four times in five, though small ones can be far off."}, "notes": ["The gradients are for atoms at rest. Vzz is the tensor's principal value of largest size. A coupling is the size of eQVzz/h, for the isotope's tabulated quadrupole moment Q (Stone, IAEA, INDC(NDS)-0833, 2021). A site's number counts its element's sites in the structure's order.", "Spin–orbit coupling is left out, which can move the gradients at and beside In. In our tests it moved some heavy elements' by next to nothing, and Bi's in Bi₂Se₃ by over half."], "caution": "Some of these results are doubtful; see the notes after them.", "values": {"sites": {"Ag1": {"Vzz_1e21_V_per_m2": 6.63, "asymmetry": 0.53}, "Ag2": {"Vzz_1e21_V_per_m2": -5.31, "asymmetry": 0.47}, "Ag3": {"Vzz_1e21_V_per_m2": 3.28, "asymmetry": 0.61}, "In": {"Vzz_1e21_V_per_m2": 10.8, "asymmetry": 0.35, "isotope": "115In", "quadrupole_coupling_size_MHz": 201, "highest_NQR_line_MHz": 33.1}, "Ga": {"Vzz_1e21_V_per_m2": -4.97, "asymmetry": 0.22, "Vzz_axis": "towards a neighbouring Ag", "isotope": "69Ga", "quadrupole_coupling_size_MHz": 20.5, "highest_NQR_line_MHz": 10.3}}}, "structure": {"cell": {"a": 10.01, "b": 9.638, "c": 4.994, "beta": 121.15}, "sites": [["Ag", "2a", 0, 0, 0], ["Ag", "4i", 0.3996, 0, 0.6317], ["Ag", "8j", 0.1715, 0.2441, 0.1747], ["In", "4h", 0, 0.1844, 0.5], ["Ga", "4i", 0.2805, 0, 0.0122]], "relaxed_in": "r²SCAN", "starting_structure": "a calculated one from the Alexandria database"}, "ground_state": {"method": "r²SCAN", "program": "dft", "energy_above_hull_meV_per_atom": 66, "magnetic_order": "none"}, "notes_on_the_results": {"notes": ["By Löwdin's projections, Ga's p orbital along the axis of Vzz holds 0.96 electrons, and the two across it 0.77 each on average. These counts move charge from anions to cations, so they compare only between sites with like neighbours, and to about 0.03 electron. In our tests an imbalance of under 0.2 electron followed the gradient poorly.", "At Ag1, Ag2, Ag3 and In, a coarser mesh of k-points may change the gradient by up to a quarter, or by 0.04 × 10²¹ V/m² where it is small."]}, "run_times": {"this_property": ["r²SCAN single point with electric field gradients, 2 runs (11 atoms): 18 s (486 k-points) and 24 s (1,053 k-points) on 16 vCPUs.", "r²SCAN single point (11 atoms, 486 k-points): 28 s on 16 vCPUs (Intel Xeon).", "Together these used 19 vCPU-minutes."]}}